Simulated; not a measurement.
{"formula": "LiMnPuO6", "space_group": "P-31c", "property": "relaxed structure and formation energy", "method": {"name": "r²SCAN", "program": "dft", "known_error": "On compounds of Pa to Cm in our tests, with or without rVV10, it missed over 50 measured formation enthalpies by 0.07 to 0.08 eV per atom and 147 volumes by 2.2% on average."}, "notes": ["A learned potential took the relaxation's first steps, and DFT finished it. No distortion of lower symmetry was looked for, except any that an order of spins or orbitals brings, so the crystal may be unstable against one.", "The values with spin–orbit coupling rest on a further run, with no atom moved and the spins started along c. All the others leave it out. With Pa to Cm we haven't tested the coupling's effect on the formation energy against measurement, and it can differ much between functionals and between programs.", "The hull is built from a list of measured and predicted phases of these elements, in the same method. Most of those were relaxed by a learned potential and then loosely by DFT, which in a few left the potential's cell as it was.", "In our tests the cohesive energies of 22 transition metals missed by 0.4 eV per atom on average, and a compound carries its elements' errors in proportion.", "In our tests the cohesive energies of Th to Cm missed by up to 1 eV per atom.", "The density takes Pu's mass number as 244.", "Our list of phases has no other structure of this formula, so none was compared.", "A partly filled 5f shell has several states in r²SCAN, and a calculation can end in one that is up to 0.1 eV per atom above the lowest, with another gap and another ranking of the magnetic orders.", "The moments on plutonium are the spins alone, without the orbital moment, which opposes the spin and is usually as large or larger. The real moments on plutonium, and their order, may be quite different, or they may vanish.", "Plutonium has no stable isotope, so this crystal is radioactive.", "With spin–orbit coupling a gap in r²SCAN is usually too narrow, so it needn't be nearer the real one than the gap without.", "r²SCAN can choose the wrong magnetic order, or give one to a crystal that really has none."], "caution": "Some of these results are doubtful; see the notes after them.", "structure": {"cell": {"a": 5.121, "c": 9.16}, "sites": [["Li", "2b", 0, 0, 0], ["Mn", "2c", "1/3", "2/3", 0.25], ["Pu", "2d", "2/3", "1/3", 0.25], ["O", "12i", 0.0159, 0.3649, 0.1377]], "relaxed_in": "r²SCAN", "before_relaxation": {"source": "a calculated one from the Alexandria database", "space_group": "P-31c", "cell": {"a": 5.202, "c": 9.388}, "sites": [["Li", "2b", 0, 0, 0], ["Mn", "2c", "1/3", "2/3", 0.25], ["Pu", "2d", "2/3", "1/3", 0.25], ["O", "12i", 0.0116, 0.3632, 0.1385]]}}, "values": {"formation_energy_eV_per_atom": -2.153, "energy_above_hull_meV_per_atom": 139, "cohesive_energy_eV_per_atom": 4.94, "band_gap_eV": 1.38, "gap_is_direct": true, "least_direct_gap_eV": 1.38, "density_g_per_cm3": 6.42, "volume_Å3_per_atom": 11.56, "magnetic_order": "ferromagnetic", "kind_of_order_is_decided_in_this_method": false, "net_moment_μB_per_formula_unit": 4.0, "formation_energy_with_spin_orbit_eV_per_atom": -2.225, "band_gap_with_spin_orbit_eV": 1.09, "dimensions_of_bonding": 3, "is_polar": false, "nearest_neighbours_Å": {"Mn–O": 1.89, "Pu–O": 2.0, "Li–O": 2.22}, "neighbours": {"Li": "6 O at 2.22 Å [LiO₆ octahedron]", "Mn": "6 O at 1.89 Å [MnO₆ octahedron, angles 84 to 93°]", "Pu": "6 O at 2.00 Å [PuO₆ octahedron, angles 78 to 96°]", "O": "1 Mn at 1.89 Å, 1 Pu at 2.00 Å and 1 Li at 2.22 Å"}, "shortest_distances_of_other_pairs_Å": {"Mn–Pu": 2.96, "Li–Mn": 3.74, "Li–Pu": 3.74}, "lowest_mixture_of_other_formulas": [{"formula": "Li4Mn5O12", "space_group": "C2/c", "share_of_atoms": 0.389, "formation_energy_eV_per_atom": -2.17, "structure_is_from": "the Materials Project"}, {"formula": "PuO2", "space_group": "Fm-3m", "share_of_atoms": 0.333, "formation_energy_eV_per_atom": -3.581, "structure_is_from": "the Materials Project"}, {"formula": "O2", "space_group": "C2/m", "share_of_atoms": 0.167, "formation_energy_eV_per_atom": -0.028, "structure_is_from": "the Materials Project"}, {"formula": "Li2MnO3", "space_group": "C2/m", "share_of_atoms": 0.111, "formation_energy_eV_per_atom": -2.255, "structure_is_from": "the Materials Project"}], "energy_above_that_mixture_meV_per_atom": 139}, "notes_on_the_results": {"notes": ["Through its 6 O, Li shares corners with 6 Mn and 6 Pu. Through its 6 O, Mn shares edges with 3 Pu, and corners with 6 Li. Through its 6 O, Pu shares edges with 3 Mn, and corners with 6 Li.", "The formation energy is relative to bcc Li, antiferromagnetic δ-Mn (lower in r²SCAN than its usual form), distorted δ-Pu (not its usual form, antiferromagnetic in r²SCAN, unlike the real metal) and O₂ molecules.", "The magnetic order is undecided, since the lowest states are too close to rank with confidence.", "The gap depends on the order: in r²SCAN and on the same k-points, another state, with opposed spins and no net moment, has a gap that is 0.06 eV wider.", "The band gap is direct, at M. Both edges of the gap belong to the majority spin. r²SCAN puts the filled 5f levels of plutonium too high and the empty ones too low, so the real gap may be much wider than r²SCAN's, as it was by 1.5 to 2 eV in our tests of three dioxides."]}, "run_times": {"relaxation_and_ground_state": ["The learned potential PET-OMat, first guess at the structure, which DFT may not use (18 atoms): 6 s on 4 vCPUs (AMD EPYC).", "r²SCAN single point, 9 runs (18 atoms): from 10 s (48 k-points, light settings) to 40 s (48 k-points, spin-polarised) on 4 vCPUs (Intel Xeon), summing to 3.9 min.", "r²SCAN single point, 26 runs (spin-polarised): from 7 s (36 atoms, 24 k-points, light settings) to 2.8 min (72 atoms, 12 k-points, light settings) on 16 vCPUs, summing to 13 min.", "r²SCAN relaxation (18 atoms, 48 k-points, spin-polarised, 5 steps): 36 s on 16 vCPUs (Intel Xeon).", "r²SCAN single point with band energies, 3 runs (18 atoms, 256 k-points, spin-polarised): from 22 s (bands at 27 k-points) to 41 s (bands at 51 k-points) on 16 vCPUs (Intel Xeon), summing to 93 s.", "r²SCAN single point with band energies (18 atoms, 48 k-points, bands at 11 k-points, spin-polarised): 41 s on 4 vCPUs (Intel Xeon).", "r²SCAN+SOC single point with band energies, 2 runs (18 atoms, 48 k-points): 58 s (bands at 11 k-points) and 3.0 min (with a search for the band edges over many further k-points) on 16 vCPUs (Intel Xeon).", "Together these used 5.5 vCPU-hours."]}}